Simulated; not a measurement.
{"formula": "Y6NpO12", "space_group": "R-3", "property": "magnetic ground state among collinear orders", "method": {"name": "r²SCAN+U (U = 1 eV on Np)", "program": "dft", "known_error": "Our tests don't give its error for the magnetic order of a compound of Np or Pu, and it can choose the wrong order, or give one to a crystal that really has none."}, "notes": ["The moments are spins alone, and a site's is that within a sphere whose radius is about 0.4 of its atom's shortest bond.", "A label such as O2 counts that element's sites, in the structure's order.", "The values with spin–orbit coupling rest on a further run, with no atom moved and the spins started along c. All the others leave it out. A small change in an actinide's spin doesn't show that the coupling matters little.", "The moments on neptunium are the spins alone, without the orbital moment, which opposes the spin and is usually as large or larger. The real moments on neptunium, and their order, may be quite different, or they may vanish.", "With spin–orbit coupling a gap in r²SCAN+U is usually too narrow, so it needn't be nearer the real one than the gap without."], "caution": "Some of these results are doubtful; see the notes after them.", "structure": {"cell": {"a": 9.914, "c": 9.384}, "sites": [["Y", "18f", 0.0384, 0.2516, 0.6418], ["Np", "3a", 0, 0, 0], ["O", "18f", 0.0304, 0.2213, 0.3985], ["O", "18f", 0.0372, 0.1949, 0.8869]], "relaxed_in": "r²SCAN+U (U = 1 eV on Np)", "starting_structure": "a calculated one from the Alexandria database"}, "values": {"magnetic_order": "ferromagnetic", "kind_of_order_is_decided_in_this_method": false, "net_moment_μB_per_formula_unit": 1.0, "magnetisation_T": 0.044, "site_moments_μB": {"Np": 1.06, "O2": -0.05}, "with_spin_orbit": {"sizes_of_spin_moments_μB": {"Np": 0.97}, "net_spin_moment_μB_per_formula_unit": 0.94}, "without_it_on_the_same_k_points": {"sizes_of_spin_moments_μB": {"Np": 1.06}, "net_spin_moment_μB_per_formula_unit": 1.0}, "list_of_orders": [{"order": "spins opposed in all of the Np–Np pairs at 6.52 Å", "energy_meV_per_magnetic_atom": -0.2}, {"order": "spins opposed in 2/3 of the Np–Np pairs at 6.52 Å", "energy_meV_per_magnetic_atom": -0.1}, {"order": "spins opposed in 1/3 of the Np–Np pairs at 6.52 Å", "energy_meV_per_magnetic_atom": 0.0}, {"order": "parallel spins", "energy_meV_per_magnetic_atom": 0}]}, "ground_state": {"method": "r²SCAN+U", "program": "dft", "energy_above_hull_meV_per_atom": 0}, "notes_on_the_results": {"notes": ["By their coarse meshes of k-points, the list's energies can be several meV off.", "The lowest orders that were compared lie within 1 meV per magnetic atom of each other, so in this method the crystal would order only below about 10 K, if at all, unless other pairs of spins couple more strongly.", "The magnetic order is undecided, since the lowest states are too close to rank with confidence. One of them has opposed spins and no net moment, and the values are for another.", "No state is clearly lower than this one, of those found from five collinear starts. The list's distances and energies, per Np, are from rougher runs with fewer k-points, on the structure relaxed from parallel spins. With the full k-points, and relaxed only where that promised a gain, the best other state lies 0.2 meV per Np lower. That is so slight that parallel spins are shown by convention. The list leaves out the state without moments, which lies at +904.", "The electrons with a U may settle in several states, and this is the lowest that a search found in this cell."]}}